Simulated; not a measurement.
{"material": "amorphous SiO₂/largely crystalline HfO₂ with an oxide layer of 75% Ge and 25% Be", "family": "dipole layers between amorphous silica and largely crystalline hafnia", "design": {"dopant": "Ge", "codopant": "Be", "share": 25}, "added_cations_1e14_per_cm2": {"Be": 1.81, "Ge": 5.44}, "method": "Learned potentials made this structure. NEP89 quenched the two films, and PET-MAD relaxed them, and then, with every mass set to 25 u, melted the middle of the stack at 5000 K, held it at 3200 K for 4.5 ps, cooled it to 1400 K in 9 ps and then to 100 K, and relaxed it. r²SCAN at 500 eV (PAW, Γ point, dipole correction) then relaxed it for up to 12 steps, towards 0.12 eV/Å. Atoms tagged 0 stayed where the potentials put them, and those tagged 2 moved as one body. The undoped stacks' and crystalline oxides' values were calculated beforehand in the DFT code, with the same PAW files. A threshold shift is the vacuum step of a blank, which is the same stack with a layer of HfO₂, less this stack's.", "check_against_measurements": "This method missed its check: for six elements, differences between mean shifts were 0.32 V off, where 0.25 was allowed and predicting no change gives 0.44. That supports a large change's direction, and not its size. The other quantities are unchecked. No measured shift was compared for Be. No measured shift was compared for Ge.", "limits": "There is no silicon channel, gate metal or fixed charge, and the layer was put at the interface by hand. The potentials have no explicit long-range electrostatics. PET-MAD's energies favour large dipoles more than r²SCAN's do, so it probably exaggerates differences between layers. The slab's free faces can set its gap. The melt's height is fixed by an assumed volume for each oxide, which the added thickness mostly repeats.", "note": "This is one small glass. Its step scatters from glass to glass by 0.6 to 1.2 V, depending on the layer, so only the mean of many is a prediction. A state's shares are as the DFT code divides it among the atoms, and another division would give other shares.", "zero_of_the_shifts": "The blank only adds HfO₂ to HfO₂, which should shift nothing, yet its vacuum step lies 0.26 ± 0.05 V from that of the stack with no layer, for an unknown cause. So the zero of these shifts is unsure by about that much, and those from the blank were mostly more negative than the measured ones. This layer's mean shift is negative from the blank and positive from the stack with no layer, so the calculation doesn't show which way it moves a threshold.", "threshold_shift_of_all_cells_V": {"mean": -0.013, "standard_error": 0.083, "cells": 125, "mean_from_the_stack_with_no_layer": 0.26}, "left_out_of_the_mean_because": "the gap was under 0.2 eV", "r2SCAN": {"vacuum_step_hafnia_less_silica_eV": -1.973, "slab_gap_eV": 0.032, "highest_filled_state_shares": {"O": 0.87, "Si": 0.03, "Hf": 0.01, "Ge": 0.09, "Be": 0.0}, "lowest_empty_state_shares": {"O": 0.73, "Si": 0.01, "Hf": 0.02, "Ge": 0.24, "Be": 0.0}, "threshold_shift_V": 1.225, "largest_force_left_eV_per_angstrom": 0.43, "dopants": {"Be": {"effective_coordination_number": 3.42, "oxygen_bond_angstrom": 1.586, "share_of_its_oxygens_on_Si": 0.17, "share_of_its_oxygens_on_Hf": 0.67}, "Ge": {"effective_coordination_number": 3.98, "oxygen_bond_angstrom": 1.792, "share_of_its_oxygens_on_Si": 0.2, "share_of_its_oxygens_on_Hf": 0.65}}, "Si_O_Si_bridges": 46, "oxygens_on_one_Si": 5, "O_O_bonds": 0}, "structure_from_the_learned_potentials": {"cell_angstrom": [10.5, 10.5, 29.0], "elements": "O Si Si O Si Si O O O O O O O O Si Si O Si O O Si O Si O O O O O O O O O Si Si Si Si O Si O O O O O O O O O Si Si Si O O Si O Si Si Si O O Si O Si O O O O O O O O Si O O O O Hf O Hf Hf O O Hf O O Hf O O O O O O O O O Hf O O O O Hf Hf O Hf Hf Hf O O Hf O Hf O O Hf Hf Hf O Hf O Hf Hf O Hf O O O O O O O O O O O O Hf O O Hf O O Hf Hf O O O Ge Be O Ge O O Ge O O O Ge O O Ge O Be O O O O Ge", "tags": "0011110101001001111010101000011110000011100111111000010001011110000010012121122121112112222211121212122112222122222112121111111221211112222112121111111111111111111111", "positions_angstrom": [[3.792, 8.636, 7.854], [7.759, 6.128, 6.121], [9.663, 1.35, 9.727], [5.441, 9.301, 12.493], [10.447, 8.812, 9.138], [2.123, 9.424, 11.183], [2.529, 9.743, 5.925], [4.109, 5.223, 10.05], [0.84, 8.974, 7.728], [9.598, 7.42, 9.126], [9.82, 1.981, 8.256], [0.315, 0.647, 6.236], [1.011, 8.64, 10.348], [5.934, 2.507, 5.83], [5.158, 8.145, 8.595], [5.867, 0.384, 12.221], [8.127, 3.606, 12.334], [3.198, 1.113, 9.273], [4.526, 1.323, 12.338], [5.305, 6.587, 8.213], [0.963, 1.409, 12.236], [7.894, 6.068, 7.732], [5.046, 5.17, 11.403], [7.062, 10.428, 5.785], [6.316, 3.018, 9.965], [6.581, 5.103, 5.673], [7.075, 1.338, 7.983], [5.059, 8.904, 5.548], [7.426, 7.683, 5.712], [5.099, 8.29, 10.168], [3.07, 8.361, 11.947], [6.265, 0.502, 10.606], [7.685, 3.753, 10.709], [0.003, 4.905, 6.26], [1.467, 10.311, 7.01], [2.9, 5.617, 6.054], [6.392, 8.9, 7.853], [5.436, 4.038, 6.138], [4.304, 3.955, 12.218], [4.878, 6.596, 12.209], [8.503, 2.199, 10.403], [0.161, 3.307, 6.107], [8.515, 2.015, 5.934], [6.601, 5.056, 11.124], [1.489, 10.372, 12.325], [0.471, 1.574, 10.701], [3.134, 2.396, 10.282], [8.089, 4.257, 13.791], [6.122, 1.547, 9.314], [7.073, 1.446, 6.364], [10.377, 5.223, 7.859], [4.625, 1.343, 8.562], [3.629, 8.592, 6.218], [8.733, 4.797, 9.853], [6.535, 8.962, 6.214], [9.963, 1.967, 6.636], [4.356, 5.309, 8.478], [2.176, 2.423, 12.652], [9.2, 5.596, 5.539], [3.595, 2.551, 11.848], [3.082, 10.301, 10.215], [4.666, 8.116, 11.715], [9.593, 10.191, 9.456], [1.372, 5.433, 5.586], [4.016, 4.548, 5.467], [2.956, 5.472, 7.679], [5.168, 4.098, 7.753], [2.117, 0.875, 8.083], [10.319, 1.608, 13.327], [3.246, 7.139, 5.646], [9.157, 5.873, 8.712], [6.851, 0.727, 13.44], [4.267, 7.455, 23.533], [10.441, 9.5, 17.276], [0.77, 10.269, 23.488], [7.727, 2.651, 18.149], [8.554, 8.311, 15.673], [0.769, 3.65, 21.998], [4.27, 8.901, 22.011], [1.888, 4.894, 14.649], [6.022, 5.064, 21.517], [2.535, 5.092, 19.262], [7.362, 6.321, 19.118], [8.834, 0.581, 15.45], [4.269, 3.649, 22.0], [0.225, 6.498, 16.326], [2.6, 8.871, 17.829], [6.021, 10.314, 21.527], [0.768, 5.015, 23.473], [7.767, 10.269, 23.488], [7.771, 5.016, 23.473], [2.52, 5.063, 21.517], [6.424, 4.144, 17.532], [4.411, 9.567, 15.825], [2.63, 10.193, 19.317], [7.767, 2.211, 23.529], [2.42, 6.359, 17.587], [7.767, 7.456, 23.532], [8.716, 3.221, 14.925], [6.018, 6.311, 23.103], [0.848, 7.69, 17.993], [4.267, 2.209, 23.531], [0.769, 8.903, 22.014], [4.092, 7.524, 17.257], [7.49, 7.675, 17.46], [2.52, 2.534, 21.716], [9.519, 7.788, 21.722], [7.769, 8.902, 22.012], [9.518, 10.315, 21.532], [5.866, 4.984, 19.403], [6.018, 7.788, 21.72], [2.518, 10.316, 21.529], [9.518, 6.31, 23.103], [9.517, 1.068, 23.112], [2.519, 6.311, 23.103], [0.798, 9.086, 19.784], [9.479, 9.995, 19.052], [0.769, 2.211, 23.528], [9.32, 5.518, 19.384], [6.018, 1.064, 23.11], [6.414, 1.24, 16.2], [2.875, 3.592, 15.807], [5.785, 6.812, 16.343], [4.298, 9.263, 20.029], [9.436, 4.047, 18.019], [8.033, 5.937, 16.288], [4.459, 4.637, 15.962], [9.518, 2.536, 21.718], [4.273, 10.267, 23.485], [1.463, 1.18, 18.986], [4.27, 5.015, 23.474], [2.29, 3.738, 17.708], [9.364, 1.455, 18.511], [0.868, 3.796, 19.879], [6.04, 10.089, 19.339], [9.52, 5.063, 21.516], [6.017, 2.536, 21.717], [7.768, 3.65, 21.999], [2.52, 7.789, 21.721], [4.197, 3.899, 19.905], [0.544, 2.692, 18.184], [2.519, 1.066, 23.111], [0.679, 2.357, 16.073], [0.769, 7.455, 23.532], [5.721, 8.555, 18.04], [9.887, 1.923, 14.968], [9.09, 9.712, 16.358], [0.789, 6.27, 19.498], [6.223, 5.124, 15.975], [4.419, 6.287, 18.938], [9.36, 7.418, 18.455], [9.282, 6.78, 15.115], [2.901, 7.573, 15.297], [6.579, 4.484, 14.391], [8.003, 9.721, 17.617], [4.752, 0.735, 16.477], [7.702, 3.844, 19.865], [4.349, 0.538, 18.191], [1.47, 6.525, 14.962], [6.675, 1.452, 19.177], [7.281, 0.84, 14.9], [0.264, 7.402, 14.068], [3.605, 1.746, 15.652], [7.789, 9.201, 19.972], [8.901, 5.664, 13.799], [2.909, 9.4, 14.786]]}, "structure_after_r2SCAN": {"cell_angstrom": [10.5, 10.5, 29.0], "elements": "O Si Si O Si Si O O O O O O O O Si Si O Si O O Si O Si O O O O O O O O O Si Si Si Si O Si O O O O O O O O O Si Si Si O O Si O Si Si Si O O Si O Si O O O O O O O O Si O O O O Hf O Hf Hf O O Hf O O Hf O O O O O O O O O Hf O O O O Hf Hf O Hf Hf Hf O O Hf O Hf O O Hf Hf Hf O Hf O Hf Hf O Hf O O O O O O O O O O O O Hf O O Hf O O Hf Hf O O O Ge Be O Ge O O Ge O O O Ge O O Ge O Be O O O O Ge", "tags": "0011110101001001111010101000011110000011100111111000010001011110000010012121122121112112222211121212122112222122222112121111111221211112222112121111111111111111111111", "positions_angstrom": [[3.792, 8.636, 7.854], [7.759, 6.128, 6.121], [9.656, 1.27, 9.67], [5.394, 9.328, 12.461], [10.44, 8.799, 9.12], [2.12, 9.452, 11.197], [2.529, 9.743, 5.925], [4.094, 5.228, 10.053], [0.84, 8.974, 7.728], [9.619, 7.398, 9.151], [9.82, 1.981, 8.256], [0.315, 0.647, 6.236], [0.955, 8.737, 10.38], [5.934, 2.507, 5.83], [5.158, 8.145, 8.595], [5.757, 0.394, 12.124], [8.104, 3.584, 12.221], [3.189, 1.118, 9.259], [4.408, 1.322, 12.253], [5.305, 6.587, 8.213], [0.937, 1.42, 12.161], [7.894, 6.068, 7.732], [4.99, 5.186, 11.416], [7.062, 10.428, 5.785], [6.393, 2.998, 9.88], [6.581, 5.103, 5.673], [7.075, 1.338, 7.983], [5.059, 8.904, 5.548], [7.426, 7.683, 5.712], [5.096, 8.278, 10.17], [3.031, 8.323, 11.888], [6.209, 0.5, 10.542], [7.689, 3.76, 10.629], [0.003, 4.905, 6.26], [1.467, 10.311, 7.01], [2.9, 5.617, 6.054], [6.392, 8.9, 7.853], [5.436, 4.038, 6.138], [4.242, 3.963, 12.211], [4.885, 6.607, 12.218], [8.517, 2.148, 10.399], [0.161, 3.307, 6.107], [8.515, 2.015, 5.934], [6.543, 5.009, 11.07], [1.547, 10.419, 12.4], [0.49, 1.464, 10.61], [3.079, 2.431, 10.233], [7.951, 4.387, 13.591], [6.102, 1.518, 9.261], [7.073, 1.446, 6.364], [10.377, 5.223, 7.859], [4.625, 1.343, 8.562], [3.629, 8.592, 6.218], [8.727, 4.784, 9.838], [6.535, 8.962, 6.214], [9.963, 1.967, 6.636], [4.356, 5.309, 8.478], [2.083, 2.506, 12.606], [9.2, 5.596, 5.539], [3.52, 2.581, 11.797], [3.078, 10.326, 10.232], [4.635, 8.122, 11.706], [9.521, 10.149, 9.388], [1.372, 5.433, 5.586], [4.016, 4.548, 5.467], [2.956, 5.472, 7.679], [5.168, 4.098, 7.753], [2.117, 0.875, 8.083], [10.136, 1.683, 13.043], [3.246, 7.139, 5.646], [9.157, 5.873, 8.712], [6.764, 0.871, 13.253], [3.971, 7.626, 23.033], [10.216, 9.678, 16.734], [0.474, 10.441, 22.988], [7.489, 2.808, 17.589], [8.275, 8.526, 15.17], [0.473, 3.821, 21.498], [3.974, 9.072, 21.511], [1.684, 5.252, 14.099], [5.725, 5.236, 21.016], [2.262, 5.304, 18.823], [7.083, 6.511, 18.627], [8.639, 0.785, 15.146], [3.972, 3.82, 21.5], [-0.002, 6.73, 15.838], [2.298, 9.254, 17.142], [5.725, 10.486, 21.026], [0.472, 5.186, 22.973], [7.471, 10.44, 22.987], [7.475, 5.187, 22.973], [2.223, 5.235, 21.017], [6.149, 4.318, 17.052], [4.142, 9.961, 15.374], [2.348, 10.442, 18.87], [7.47, 2.382, 23.029], [2.191, 6.694, 17.266], [7.47, 7.627, 23.031], [8.488, 3.369, 14.783], [5.722, 6.482, 22.603], [0.549, 7.865, 17.551], [3.971, 2.38, 23.031], [0.473, 9.074, 21.513], [3.914, 7.733, 16.935], [7.247, 7.872, 16.994], [2.224, 2.706, 21.216], [9.223, 7.96, 21.221], [7.473, 9.074, 21.512], [9.222, 10.486, 21.031], [5.621, 5.128, 18.937], [5.722, 7.959, 21.22], [2.222, 10.487, 21.028], [9.222, 6.481, 22.603], [9.221, 1.239, 22.612], [2.222, 6.482, 22.603], [0.555, 9.306, 19.245], [9.189, 10.223, 18.595], [0.473, 2.383, 23.027], [9.012, 5.688, 18.912], [5.722, 1.235, 22.61], [6.219, 1.562, 15.914], [2.539, 3.848, 15.267], [5.457, 6.989, 15.899], [3.973, 9.362, 19.48], [9.165, 4.246, 17.53], [7.747, 6.18, 15.836], [4.174, 4.802, 15.446], [9.222, 2.707, 21.217], [3.977, 10.438, 22.985], [1.265, 1.445, 18.492], [3.974, 5.186, 22.973], [1.98, 4.084, 17.175], [9.164, 1.651, 17.963], [0.611, 3.994, 19.397], [5.747, 10.322, 18.919], [9.224, 5.235, 21.015], [5.721, 2.707, 21.216], [7.472, 3.822, 21.498], [2.223, 7.961, 21.221], [3.908, 4.086, 19.391], [0.305, 2.952, 17.71], [2.223, 1.237, 22.61], [0.532, 2.59, 15.616], [0.473, 7.627, 23.032], [5.51, 8.847, 17.53], [9.686, 2.087, 14.639], [8.87, 9.866, 15.868], [0.465, 6.452, 19.035], [5.903, 5.301, 15.536], [4.221, 6.497, 18.513], [9.082, 7.63, 17.973], [9.03, 7.004, 14.682], [2.542, 7.937, 14.935], [6.404, 4.651, 14.001], [7.828, 9.893, 17.126], [4.532, 1.075, 16.109], [7.436, 4.028, 19.355], [4.103, 0.812, 17.811], [1.195, 6.854, 14.424], [6.547, 1.602, 18.723], [7.116, 1.061, 14.679], [-0.048, 7.72, 13.586], [3.34, 2.014, 15.291], [7.499, 9.393, 19.464], [8.819, 5.741, 13.474], [2.338, 9.72, 15.25]]}, "run_times": ["melt and quench of 2 cells with the learned potential PET-MAD, 64 runs (166 atoms): 2,776 to 7,722 s each on 4 vCPUs (AMD EPYC, Intel Xeon).", "r²SCAN relaxation, 128 runs (166 atoms): 108 to 814 s each on 16 vCPUs (AMD EPYC, Intel Xeon).", "HSE06 single point, 4 runs (166 atoms): 473 to 689 s each on 16 vCPUs (AMD EPYC)."]}